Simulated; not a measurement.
{"step": "HF* → F* + H*", "face": "Mo₅Si₃(110)", "about": "Part of a network of reactions for the thermal atomic layer deposition of Mo5Si3 on itself. The slab was cut from the crystal at rev-vdW-DF2's lattice (a = 9.661, c = 4.905 Å), and is 6.8 Å thick, with its lowest 39% of atoms held and Si outermost. In rev-vdW-DF2 it had the lowest surface energy of 18 endings of 3 low-index faces that aren't polar, each in its smallest cell, at chemical potentials midway between those of the film's equilibria with its two neighbouring solids. In rev-vdW-DF2's tests of this slab with Cl, CO and an adatom, a finer k-mesh than the energies' moved an energy of adsorption by up to 0.01 eV (0.7%), a wider cell (where the site was the same) by 0.010 eV (0.5%), and more held layers by 0.11 eV (5.8%), where the percentages are of those energies' mean size.", "method": "Plane-wave PAW DFT in our DFT code. rev-vdW-DF2 made the structures and vibrations, from starts that learned potentials proposed, and r²SCAN+rVV10, optB88-vdW and RPBE are single points on those structures. optB88-vdW is close kin to rev-vdW-DF2, so their agreement shows little, and RPBE has no dispersion, so it binds large fragments too weakly. A star marks what is adsorbed. Each fragment is alone in its cell on a clean face, where a film that grows is crowded and rough. Energies are electronic, with no zero-point energy unless they say so. The slab is Mo30Si24, with its lowest 21 atoms held, in a cell of 1.01 nm² by 22.5 Å, with a dipole correction. Its k-mesh is 2×2 shifted for structures and 3×3 for energies, which are extrapolated from a Gaussian smearing of 0.2 eV. Each energy had a search for lower electronic states. rev-vdW-DF2's also tested for a magnet, and the other methods have spin only where it found one. Wavenumbers are with the slab held still, so by the reduced mass the stretch of a bond to one of its atoms is too low, by up to about half where that atom is much the lighter. Reactants and products are each at their lowest found, and apart, from runs that aren't among those timed here. Free molecules and solids were relaxed in rev-vdW-DF2 too, in cells and meshes of their own, and each method has one cutoff for them and the slab. Atoms count as bonded within 1.22 times the sum of their covalent radii plus 0.1 Å, and hollows of different stacking aren't told apart.", "search": "The learned potential PET-MAD began 18 scans and 40 guesses with the bonds half made, and refined the lowest, which it also tried at 24 other places. Another learned potential climbed from 32 copies of the lowest tops. DFT tried 3 of the lowest paths, and a lower one may exist. Moves between sites and conformers are taken to be faster than the step. One calculator jumped between all these structures, which is the likely cause of any warning on its trajectory's energy.", "known_errors": ["Against 15 barriers of small molecules on Ru, Rh, Ir and NiAl, derived from measurements (three are those of functionals that match molecular beams, one of them RPBE), the mean absolute error was 0.41 eV (46% of the mean size) in rev-vdW-DF2, 0.50 (55%) in r²SCAN+rVV10, 0.35 (39%) in optB88-vdW and 0.16 (18%) in RPBE. On average rev-vdW-DF2 put the 7 from the gas 0.56 eV (77%) too low, the 5 splittings on the surface 0.29 eV (31%) too low and the 3 recombinations 0.28 eV (22%) too high. In rev-vdW-DF2, 29 differences between them of over 0.2 eV (0.87 on average) were 58% off, and 86% had the right sign. So rev-vdW-DF2 missed our pass mark (0.2 eV and 25%, with differences under 50% off and 85% right in sign). RPBE met it. Trends between faces are barely tested. No measured case had a halogen, a precursor or a large ligand, or was on Mo or a silicide.", "A random 162 steps were searched again on PET-MAD alone, about three times as hard and from another seed. In rev-vdW-DF2 its top was over 0.1 eV lower (about 14% of a typical barrier) in 24, and that much higher in 11. Only 10 of the lower ones were converged saddles that lead to the products, and those were at most 0.5 eV lower.", "As a test of the program alone, VASP made r²SCAN+rVV10 single points on the same structures for 1099 steps of smaller fragments without spin. Its barriers differed from our DFT code's by a mean 0.004 eV (0.6% of their mean size), and by at most 0.03."], "outcome": "The top is a saddle that was converged on DFT's forces, with a negative curvature along its mode. DFT relaxations from its two sides gave the structures before and after it. Those could stop at 0.05 eV/Å, so either may be a shelf and no true minimum.", "top_above_the_reactants_eV": {"rev-vdW-DF2": 0.32, "r²SCAN+rVV10": 0.33, "optB88-vdW": 0.34, "RPBE": 0.56, "range": "0.24 eV, 62% of their mean size (0.02 eV without RPBE)"}, "top_above_the_free_molecule_eV": {"rev-vdW-DF2": 0.12, "r²SCAN+rVV10": 0.11, "optB88-vdW": 0.11, "RPBE": 0.5, "range": "0.39 eV, 186% of their mean size (0.01 eV without RPBE)", "signs": "agree"}, "reaction_energy_eV": {"rev-vdW-DF2": -1.48, "r²SCAN+rVV10": -1.64, "optB88-vdW": -1.52, "RPBE": -1.3, "range": "0.34 eV, 23% of their mean size (0.16 eV without RPBE)", "signs": "agree"}, "rates": {"about": "By transition-state theory, at kT/h over the highest in free energy of the top and the two sides, with no tunnelling, diffusion or count of equivalent paths. Where two fragments meet, a constant is per site, and is to be multiplied by both coverages. The adsorbate's atoms vibrate harmonically on a rigid slab, with imaginary modes and those under 50 cm⁻¹ raised to that, which understates the entropy of what is loosely bound.", "°C": [200, 300, 400], "forward": {"rev-vdW-DF2_zero_point_change_to_the_top_eV": -0.14, "rev-vdW-DF2_prefactor_over_the_top_at_300_°C_per_s": "2.8e+11", "log10_rate_constant_per_s": {"rev-vdW-DF2": [9.5, 9.8, 10.1], "r²SCAN+rVV10": [9.4, 9.8, 10.0], "optB88-vdW": [9.4, 9.7, 10.0], "RPBE": [7.0, 7.8, 8.3], "range": [2.5, 2.0, 1.8], "range_without_RPBE": [0.1, 0.1, 0.1]}}, "backward": {"rev-vdW-DF2_zero_point_change_to_the_top_eV": -0.11, "rev-vdW-DF2_prefactor_over_the_top_at_300_°C_per_s": "1.3e+13", "log10_rate_constant_per_s": {"rev-vdW-DF2": [-5.1, -1.8, 0.5], "r²SCAN+rVV10": [-6.8, -3.3, -0.7], "optB88-vdW": [-5.6, -2.2, 0.1], "RPBE": [-5.7, -2.3, 0.1], "range": [1.7, 1.5, 1.2], "range_without_RPBE": [1.7, 1.5, 1.2]}}, "from_the_gas": {"about": "Of an ideal gas that is trapped at every collision, and then either leaves or takes this step, on 15 sites a nm².", "collisions_per_site_and_s_at_10_Pa": [18000.0, 16000.0, 15000.0], "log10_chance_per_collision": {"rev-vdW-DF2": [-2.3, -2.2, -2.2], "r²SCAN+rVV10": [-2.3, -2.2, -2.1], "optB88-vdW": [-2.2, -2.2, -2.1], "RPBE": [-6.4, -5.6, -5.0], "range": [4.2, 3.4, 2.9], "range_without_RPBE": [0.1, 0.0, 0.1]}}}, "in_rev-vdW-DF2": {"apart": {"HF*": "no bond to the slab", "F*": "F to 1 Si", "H*": "H to 2 Mo"}, "along_the_path": {"before": {"eV_against_the_top_on_the_structures_mesh": -0.3, "parting_F1–H2_Å": 0.95, "bonded": "no bond to the slab"}, "top": {"eV_against_the_top_on_the_structures_mesh": 0.0, "parting_F1–H2_Å": 1.25, "bonded": "F to 1 Mo; H to 2 Mo"}, "after": {"eV_against_the_top_on_the_structures_mesh": -0.46, "parting_F1–H2_Å": 2.18, "bonded": "F to 1 Mo; H to 1 Mo"}}, "at_the_top": {"bonds_to_the_slab_Å": {"F1–Mo(s)": [2.21], "H2–Mo(s)": [2.01, 2.08]}, "own_bonds_Å": {"F1–H2": 1.25}, "bader_charge_e": -0.5, "bader_charges_e": {"F1": -0.66, "H2": 0.16}, "work_function_eV": {"clean": 4.92, "with_it": 5.19}, "d_band_centre_of_the_bonded_atoms_when_clean_eV": -0.32, "largest_move_of_a_slab_atom_Å": 0.14, "wavenumbers_cm-1": "910i 92 246 359 431 959", "structure_Å": "F1 0.00 0.00 1.28; H2 -0.71 -0.75 0.57; Mo(s) 0.31 0.33 -0.88; Mo(s) -1.55 -1.67 -1.00"}}, "notes": ["No barrier was sought between the gas and its adsorbed state."], "run_times": ["a search for a fragment's poses with the learned potential PET-MAD (56 atoms): 111 s on 16 vCPUs (AMD EPYC).", "a search for a step's saddles with the learned potential PET-MAD (56 atoms): 617 s on 16 vCPUs (AMD EPYC).", "rev-vdW-DF2 search for a saddle and its ends in our DFT code, with the learned potential PET-MAD choosing the steps (56 atoms): 920 s on 16 vCPUs (Intel Xeon).", "rev-vdW-DF2 relaxation of a slab in our DFT code (54 atoms): 20 s on 16 vCPUs (AMD EPYC).", "rev-vdW-DF2 single point on a slab in our DFT code, with a search for lower electronic states, 3 runs (54 to 56 atoms): 14 to 260 s each on 16 vCPUs (AMD EPYC, Intel Xeon).", "r²SCAN+rVV10 single point on a slab in our DFT code, with a search for lower electronic states, 2 runs (54 to 56 atoms): 105 to 141 s each on 16 vCPUs (Intel Xeon).", "optB88-vdW single point on a slab in our DFT code, with a search for lower electronic states, 2 runs (54 to 56 atoms): 19 to 53 s each on 16 vCPUs (AMD EPYC).", "RPBE single point on a slab in our DFT code, with a search for lower electronic states, 2 runs (54 to 56 atoms): 16 to 58 s each on 16 vCPUs (AMD EPYC, Intel Xeon).", "searches for saddles and their ends with a learned potential, and not DFT (56 atoms): 5 s on one shared H100.", "rev-vdW-DF2 force constants of an adsorbate by finite differences in our DFT code (56 atoms): 157 s on 16 vCPUs (Intel Xeon)."]}